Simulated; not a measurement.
{"formula": "CmCl3", "space_group": "P6_3/m", "property": "electronic permittivity and Born charges", "method": {"name": "HSE06 perturbation theory, with the ions held, on the structure from r²SCAN, in its magnetic order and averaged over that order's domains", "program": "dft", "known_error": "In our tests of HSE06 on 15 magnetic insulators, beside four in which it gave no value or didn't finish, the electronic permittivity was typically 6% from the measured one, and no crystal's mean error was much over 10%, except in two compounds of Eu, whose values were 20 and 51% too high."}, "notes": ["The indices and the reflectance, at normal incidence, hold well below the gap and above the vibrations, and the polarisability is by Clausius and Mossotti's relation. A single permittivity is a mean over directions, and the single index and the reflectance follow from the mean electronic permittivity. The principal indices are listed lowest first, and the birefringence is their spread.", "Tensors have x along a and y in the plane of a and b, and a Born tensor is that of the atom at its site's listed position, with a row for each direction of the field.", "The structure's stability wasn't tested in HSE06.", "The values leave out spin–orbit coupling.", "The remaining notes are on the crystal's structure and ground state.", "Nearly all the compounds of Cm from which the hull is built are copies of like elements' compounds, so a missing competing phase is likelier than usual.", "The gap of a halide in r²SCAN is typically 25 to 35% too narrow, by our tests.", "With spin–orbit coupling a gap in r²SCAN is usually too narrow, so it needn't be nearer the real one than the gap without.", "r²SCAN can choose the wrong magnetic order, or give one to a crystal that really has none."], "caution": "Some of these results are doubtful; see the notes after them.", "structure": {"cell": {"a": 7.446, "c": 4.196}, "sites": [["Cm", "2c", "1/3", "2/3", 0.25], ["Cl", "6h", 0.3902, 0.0869, 0.25]], "relaxed_in": "r²SCAN", "starting_structure": "a measured one from the Crystallography Open Database"}, "values": {"electronic_permittivity": 3.64, "refractive_index": 1.91, "principal_refractive_indices": [1.877, 1.877, 1.967], "birefringence": 0.09, "reflectance_below_the_gap": 0.097, "electronic_polarisability_Å3_per_formula_unit": 11.3, "electronic_permittivity_tensor": [[3.52, 0, 0], [0, 3.52, 0], [0, 0, 3.87]], "born_charges_e": [{"site": "Cm", "mean": 3.94, "tensor": [[3.66, -0.03, 0], [0.03, 3.66, 0], [0, 0, 4.51]]}, {"site": "Cl", "mean": -1.31, "tensor": [[-0.66, 0, 0], [-0.02, -1.78, 0], [0, 0, -1.5]]}]}, "ground_state": {"method": "r²SCAN", "program": "dft", "energy_above_hull_meV_per_atom": 0, "magnetic_order": "antiferromagnetic"}, "notes_on_the_results": {"notes": ["The field's k-mesh was a little too coarse. So HSE06's response is corrected by half of the change that PBEsol+U shows from that mesh to a converged one, since HSE06's electronic permittivity changed by about that share in our tests. Uncorrected, the mean electronic permittivity is 3.61."]}, "run_times": {"this_property": ["HSE06 single point (16 atoms, 2×2×2 k-mesh, spin-polarised): 87 s on 16 vCPUs (AMD EPYC).", "HSE06 DFPT permittivity and Born charges with their ground state (16 atoms, 2×2×2 k-mesh, spin-polarised): 7.7 min on 32 vCPUs (AMD EPYC).", "PBEsol+U single point (16 atoms, 3×3×3 k-mesh, spin-polarised): 11 s on 4 vCPUs (AMD EPYC).", "PBEsol+U single point (16 atoms, 5×5×5 k-mesh, spin-polarised): 12 s on 16 vCPUs (AMD EPYC).", "PBEsol+U single point with band energies, 2 runs (16 atoms, 5×5×5 k-mesh, spin-polarised): 12 s (bands at 14 k-points) and 21 s (bands at 53 k-points) on 16 vCPUs (AMD EPYC).", "PBEsol+U DFPT permittivity and Born charges with their ground state, 2 runs (16 atoms, spin-polarised): 57 s (2×2×2 k-mesh) and 2.4 min (3×3×3 k-mesh, 4×4×4 k-mesh for the field's response in a reduced basis) on 16 vCPUs (AMD EPYC).", "Together these used 5.6 vCPU-hours."]}}